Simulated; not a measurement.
{"formula": "TlNiAsBr6", "space_group": "P312", "property": "orbital make-up of the electronic states", "method": {"name": "r²SCAN+U+rVV10 (U = 2.4 eV on Ni), with Löwdin's projections of the states", "program": "our DFT code", "known_error": "In our tests on eleven compounds of Cr to Ni, VASP's U, which acts on other orbitals than our DFT code's, gave the d states 1 to 9 points more of the valence edge, in one made the lowest empty state another band's, and moved the d states' centre up by up to 0.4 eV and the anion's p down by up to 0.6 in the five where those were compared, while another choice of orbitals often changes a share by 10 to 60% of itself."}, "notes": ["Our DFT code projects the states on free atoms' orbitals, made orthogonal by Löwdin's method, and our own script averages over energy, so counts and shares are approximate.", "A shell's centre is the mean energy of the middle 80% of its filled states, over all its element's atoms, and its marks are the means around their 10% and 90% points. Its count includes its share of the bonds, so a formally empty shell has one too.", "Energies are from the valence-band top, and states are counted down to −12 eV, or −17 for Tl 6s, Tl 6p, As 4s, As 4p and Br 4p. A shell may have gaps between its marks, so its centre is a mean and needn't be a level. Weight in a distant band can pull a mark far out, and the centre too.", "The U lowers the filled states of the shell that it acts on and raises the empty ones, so these figures depend on its size.", "The shares of the highest filled and the lowest empty state are means over any states that are degenerate with them. Those within 0.3 eV can differ, since a flatter band nearby can outweigh that state.", "The rest of the states lies in shells that aren't named, such as most elements' outer s, or in no orbital, as between the atoms. Most metals' empty p shells aren't projected on, so their neighbours' counts and shares take in part of that weight.", "These states are calculated without spin–orbit coupling, which would split Br 4p and Tl 6p.", "The remaining notes are on the crystal's structure and ground state.", "In our tests on five chlorides and bromides, the gap in r²SCAN with a U was up to 1.5 eV too narrow.", "r²SCAN+U+rVV10 can choose the wrong magnetic order, or give one to a crystal that really has none."], "structure": {"cell": {"a": 6.71, "c": 7.187}, "sites": [["Tl", "1a", 0, 0, 0], ["Ni", "1d", "1/3", "2/3", 0.5], ["As", "1f", "2/3", "1/3", 0.5], ["Br", "6l", 0.0104, 0.3725, 0.7088]], "relaxed_in": "r²SCAN+U+rVV10 (U = 2.4 eV on Ni)", "starting_structure": "a calculated one from the Alexandria database"}, "values": {"filled_shells": {"Tl 6s": {"electrons_per_atom": 2.0, "centre_eV": -3.6, "lower_mark_eV": -5.2, "upper_mark_eV": -0.5}, "Tl 6p": {"electrons_per_atom": 0.8, "centre_eV": null, "lower_mark_eV": null, "upper_mark_eV": -1.3}, "Ni 3d": {"electrons_per_atom": 8.3, "centre_eV": -3.84, "lower_mark_eV": -5.6, "upper_mark_eV": -2.0}, "As 4s": {"electrons_per_atom": 2.0, "centre_eV": -9.63, "lower_mark_eV": -14.3, "upper_mark_eV": -0.8}, "As 4p": {"electrons_per_atom": 2.4, "centre_eV": null, "lower_mark_eV": null, "upper_mark_eV": -2.7}, "Br 4p": {"electrons_per_atom": 5.3, "centre_eV": -2.15, "lower_mark_eV": -4.5, "upper_mark_eV": -0.8}}, "shares_within_0.3_eV_of_the_valence_band_top_percent": {"Br 4p": 73, "Tl 6s": 13, "As 4s": 10, "Ni 3d": 3, "As 4p": 1, "the rest": 1}, "shares_within_0.3_eV_of_the_conduction_band_bottom_percent": {"Ni 3d": 75, "Br 4p": 16, "Tl 6p": 3, "As 4p": 3, "the rest": 3}, "shares_of_the_highest_filled_state_percent": {"Br 4p": 70, "Tl 6s": 14, "As 4s": 13, "Ni 3d": 2, "the rest": 2}, "shares_of_the_lowest_empty_state_percent": {"Ni 3d": 75, "Br 4p": 13, "As 4p": 4, "Tl 6p": 4, "the rest": 3}}, "ground_state": {"method": "r²SCAN+U+rVV10", "program": "our DFT code", "energy_above_hull_meV_per_atom": 60, "magnetic_order": "antiferromagnetic"}, "notes_on_the_results": {"notes": ["Part of Tl 6p lies far down, among the s bands, which pull its lower mark down to −14.8 eV, and can pull its centre too, which comes out at −5.00 eV, so neither is given as a value.", "Part of As 4p lies far down, among the s bands, which pull its lower mark down to −12.3 eV, and can pull its centre too, which comes out at −4.70 eV, so neither is given as a value."]}, "run_times": {"this_property": ["Our DFT code, r²SCAN+U+rVV10 single point with density of states (18 atoms, 75 k-points, 400-point k-mesh for the density of states, spin-polarised): 2.1 min on 16 vCPUs (Intel Xeon)."]}}